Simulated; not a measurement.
{"formula": "PuSb", "space_group": "Fm-3m", "property": "Bader charges", "method": {"name": "r²SCAN+rVV10, with Bader's analysis of the density", "program": "our DFT code", "known_error": "In our tests on over 100 crystals, our DFT code's and VASP's mean charges of an element differed by 0.01 e in the median, and by about 0.3 e at most, in perchlorates, where our DFT code's match a calculation with all the electrons."}, "notes": ["A Bader charge is not an oxidation state: in a salt it's usually smaller, and in an alloy it also counts how the atoms share the space.", "Our own script averages the atoms' charges, and gives any maximum of the density on a bond between two like atoms of a non-metal or metalloid to those atoms.", "Electrons between the atoms, as in an electride, count as an atom's unless the density has a maximum there.", "The values leave out spin–orbit coupling.", "The remaining notes are on the crystal's structure and ground state.", "A partly filled 5f shell has several states in r²SCAN, and a calculation can end in one that is up to 0.1 eV per atom above the lowest, with another gap and another ranking of the magnetic orders. In our tests, r²SCAN's volumes for metals with moments on plutonium ran from 6% too small to 10% too large.", "The ground state's moments on plutonium are the spins alone, without the orbital moments that spin–orbit coupling brings. The real moments on plutonium, and their order, may be quite different, and in many such metals they vanish.", "DFT can miss strong correlation in the 5f bands of plutonium, so the real states at the Fermi level may be quite different.", "r²SCAN+rVV10 can give a metal moments that are too large, or that the real one lacks, and can choose the wrong order."], "caution": "The crystal's structure or ground state is in some doubt; see the notes after the results.", "values": {"mean_charges_e": {"Pu": 1.45, "Sb": -1.45}, "mean_basin_volumes_Å3": {"Pu": 23.9, "Sb": 39.3}}, "structure": {"cell": {"a": 6.324}, "sites": [["Pu", "4a", 0, 0, 0], ["Sb", "4b", 0.5, 0.5, 0.5]], "relaxed_in": "r²SCAN+rVV10", "starting_structure": "a measured one from the Crystallography Open Database"}, "ground_state": {"method": "r²SCAN+rVV10", "program": "our DFT code", "energy_above_hull_meV_per_atom": 0, "magnetic_order": "antiferromagnetic"}, "notes_on_the_results": {"notes": ["The remaining notes are on the crystal's structure and ground state.", "In its magnetic order, a distortion strains the crystal by up to 0.2%, which is averaged out in the structure that is given.", "Spin–orbit coupling takes the ground state's density of states at the Fermi level from 0.28 to 2.41 per eV per atom. So large a change may come from a sharp peak, and is then unreliable."]}, "run_times": {"this_property": ["Our DFT code, r²SCAN+rVV10 single point with Bader charges (8 atoms, 864 k-points, spin-polarised): 68 s on 16 vCPUs (AMD EPYC)."]}}